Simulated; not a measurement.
{"formula": "Sr3TcO6", "space_group": "P2_1/c", "property": "band gap", "method": {"name": "HSE06, without phonons or spin–orbit coupling", "program": "dft", "known_error": "In our one test on a magnet of a 4d or 5d metal HSE06's gap was about 2 eV wider than the measured one, and in 44 magnetic insulators of 3d metals it missed by 0.7 eV on average."}, "notes": ["The least direct gap is taken within one spin.", "HSE06's band edges were sought on its k-mesh, at points where the ground state's bands lie at or near their edges, and where its own levels pointed to a narrower gap. So a place that symmetry doesn't fix is usually taken from those bands, and is only rough.", "An atomic sphere holds only a third to three quarters of a 4d or 5d ion's spin.", "Coordinates of k are in the reciprocal axes of the conventional cell.", "The remaining notes are on the crystal's structure and ground state.", "Without a U, r²SCAN can turn an insulating oxide or halide with moments into a metal.", "r²SCAN can give a metal moments that are too large, or that the real one lacks, and can choose the wrong order."], "caution": "Some of these results are doubtful; see the notes after them.", "values": {"band_gap_eV": 0.98, "gap_type": "indirect", "valence_top_at": "zone-boundary point k = (0.5, 0, 0)", "conduction_bottom_at": "Γ", "least_direct_gap_eV": 1.24, "least_direct_gap_at": "near k = (0.02, 0, −0.17)", "sizes_of_the_largest_moments_within_atomic_spheres_μB": {"Tc": 0.54}}, "structure": {"cell": {"a": 5.767, "b": 6.055, "c": 10.107, "beta": 124.24}, "sites": [["Sr", "2a", 0, 0, 0], ["Sr", "4e", 0.2597, 0.0541, 0.7475], ["Tc", "2d", 0.5, 0, 0.5], ["O", "4e", 0.183, 0.0452, 0.2812], ["O", "4e", 0.2729, 0.6681, 0.041], ["O", "4e", 0.3959, 0.2331, 0.0627]], "relaxed_in": "r²SCAN", "starting_structure": "a calculated one from the Open Quantum Materials Database"}, "ground_state": {"method": "r²SCAN", "program": "dft", "energy_above_hull_meV_per_atom": 24, "band_gap_eV": 0.0, "magnetic_order": "ferromagnetic", "kind_of_order_is_decided_in_this_method": false}, "notes_on_the_results": {"notes": ["Both edges belong to the majority spin.", "HSE06 can hold up moments and open a false gap in a compound of a 4d or 5d metal that is really a metal, as many ruthenates and molybdates are.", "The structure was relaxed as a metal's, since r²SCAN leaves it no gap.", "The remaining notes are on the crystal's structure and ground state.", "Another structure of this formula, one built by analogy with a form of Sr₃WO₆, in space group P1, lies 24 meV per atom below the crystal.", "The magnetic order is undecided, since the lowest states are too close to rank with confidence."]}, "run_times": {"this_property": ["HSE06 single point with band energies, 3 runs (20 atoms, 60 k-points, spin-polarised): from 93 s (bands at 8 k-points) to 2.6 min (bands at 10 k-points) on 16 vCPUs, summing to 6.3 min.", "HSE06 single point with band energies (20 atoms, 60 k-points, bands at 8 k-points, spin-polarised): 88 s on 32 vCPUs (AMD EPYC).", "PBEsol+U single point, 2 runs (20 atoms, 8 k-points, spin-polarised): 9 to 11 s each on 4 vCPUs (Intel Xeon).", "PBEsol+U search for the lowest filling of the orbitals (20 atoms, 8 k-points, spin-polarised, light settings): 2.4 min on 4 vCPUs (Intel Xeon 6975P-C).", "Together these used 2.6 vCPU-hours."]}}